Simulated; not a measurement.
{"formula": "In3Te3I", "space_group": "Pnma", "property": "effective masses", "method": {"name": "r²SCAN+rVV10 without spin–orbit coupling or phonons, as the bare bands' conductivity masses, averaged over each edge's carriers at 300 K", "program": "The DFT code and BoltzTraP2 26.3.1", "known_error": "In our tests against HSE06 with spin–orbit coupling, r²SCAN's mean masses were 8% off for the electrons of 12 semiconductors and 13% off for the holes of nine, which were mostly too light."}, "notes": ["A carrier's mass is the harmonic mean over directions.", "The distance to the next band is the least at one k-point, among the states within 0.1 eV of the edge.", "Spin–orbit coupling on its heavy atoms can change the masses markedly.", "Coordinates of k are in the reciprocal axes of the conventional cell.", "The remaining notes are on the crystal's structure and ground state.", "The gap in r²SCAN+rVV10 is typically 20 to 30% too narrow, by our tests.", "With spin–orbit coupling a gap in r²SCAN+rVV10 is usually too narrow, so it needn't be nearer the real one than the gap without."], "caution": "The crystal's structure or ground state is in some doubt; see the notes after the results.", "values": {"electron_mass_mₑ": 0.29, "electron_masses_by_direction_mₑ": {"along b": 0.16, "along a": 0.3, "along c": 1.0}, "electron_density_of_states_mass_mₑ": 0.34, "effective_density_of_conduction_states_at_300_K_per_cm3": 5.1e+18, "conduction_bottom_at": "Γ", "distance_to_the_next_conduction_band_eV": 0.0, "hole_mass_mₑ": 2.5, "hole_masses_by_direction_mₑ": {"along b": 1.9, "along a": 2.2, "along c": 4.5}, "hole_density_of_states_mass_mₑ": 5.5, "effective_density_of_valence_states_at_300_K_per_cm3": 3.2e+20, "valence_top_at": "near k = (0.5, 0.07, 0.5)", "distance_to_the_next_valence_band_eV": 0.0}, "structure": {"cell": {"a": 11.728, "b": 4.323, "c": 20.118}, "sites": [["In", "4c", 0.0554, 0.25, 0.1055], ["In", "4c", 0.1528, 0.25, 0.6326], ["In", "4c", 0.1793, 0.25, 0.9872], ["Te", "4c", 0.0891, 0.25, 0.8565], ["Te", "4c", 0.1598, 0.25, 0.4929], ["Te", "4c", 0.2404, 0.25, 0.1983], ["I", "4c", 0.4303, 0.25, 0.8273]], "relaxed_in": "r²SCAN+rVV10", "starting_structure": "a measured one from the Crystallography Open Database"}, "ground_state": {"method": "r²SCAN+rVV10", "program": "dft", "energy_above_hull_meV_per_atom": 0, "magnetic_order": "none"}, "notes_on_the_results": {"notes": ["The remaining notes are on the crystal's structure and ground state.", "The ground state's band edges weren't searched for again with spin–orbit coupling, so its gap with that may be too wide."]}, "run_times": {"this_property": ["r²SCAN+rVV10 single point with band energies, 6 runs (28 atoms, 10 k-points): from 18 s (bands at 18 k-points) to 3.0 min (bands at 320 k-points) on 16 vCPUs (AMD EPYC), summing to 10 min.", "r²SCAN+rVV10 single point with band energies (28 atoms, 10 k-points, bands at 1 k-point): 35 s on 4 vCPUs (Intel Xeon).", "BoltzTraP2, band interpolation and Boltzmann transport (28 atoms, 12 bands, 567 irreducible k-points): 8 s on 4 vCPUs (AMD EPYC).", "Together these used 2.8 vCPU-hours."]}}